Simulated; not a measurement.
{"formula": "KBi2CuS4", "space_group": "Cmc2_1", "property": "point defect", "of": {"defect": "Fe on Cu's site"}, "method": {"name": "HSE06 supercell at one k-point, with the atoms held where r²SCAN left them after a search in PBEsol, and corrected for its size", "program": "VASP 6.6.1, with our DFT code for the band gap and the permittivities, and pydefect 0.10.1 for the correction", "known_error": "Twelve levels of V to Ni in five semiconductors, none an oxide or halide, lay 0.2 eV too near the valence band on average and up to 0.75."}, "notes": ["Charges from +3 to −3 were calculated, in a supercell of 80 atoms whose images lie 12.2 Å apart. There, at one mean-value k-point, away from Γ, VASP relaxed 41 defect structures with PBEsol, and then, with r²SCAN, the best at each charge that the defect held. A relaxation stops, often at its first step in the second functional, once it is predicted to gain under 4 meV more in the first or 8 meV in the second, and that gain is counted. One that runs out of steps may have up to 50 meV left. The size correction (after Kumagai and Oba) uses a static permittivity of 30 to over 200 by axis.", "Only the nearest neighbours are listed, so longer bonds may be left out.", "The remaining notes are on the crystal's structure and ground state.", "The ground state's two gaps alone don't show whether spin–orbit coupling has inverted the bands.", "r²SCAN puts Cu's and Ag's filled d levels too high, so such a compound's gap is typically 0.6 to 1.1 eV too narrow, and can close.", "With spin–orbit coupling a gap in r²SCAN is usually too narrow, unless the bands are inverted, so it needn't be nearer the real one than the gap without."], "caution": "Some of these results are doubtful; see the notes after them.", "structure": {"cell": {"a": 4.022, "b": 13.821, "c": 14.33}, "sites": [["K", "4a", 0, 0.1112, 0], ["Bi", "4a", 0, 0.3493, 0.2098], ["Bi", "4a", 0, 0.3817, 0.827], ["Cu", "4a", 0, 0.1486, 0.5262], ["S", "4a", 0, 0.0158, 0.78], ["S", "4a", 0, 0.2546, 0.373], ["S", "4a", 0, 0.2671, 0.6431], ["S", "4a", 0, 0.4289, 0.0065]], "relaxed_in": "r²SCAN", "starting_structure": "a measured one from the Crystallography Open Database"}, "values": {"host_band_gap_eV": 1.5, "stable_charges": [2, 1, 0], "further_charges_may_be_stable": true, "transition_levels": [{"charges": "+2/+1", "above_valence_band_eV": 0.36, "below_conduction_band_eV": 1.14}, {"charges": "+1/0", "above_valence_band_eV": null, "below_conduction_band_eV": null}]}, "ground_state": {"method": "r²SCAN", "program": "our DFT code", "energy_above_hull_meV_per_atom": 1, "magnetic_order": "none"}, "notes_on_the_results": {"notes": ["VASP then ran HSE06 on six of the defect's structures and on the perfect cell, with the atoms held. Those are the states that were stable in r²SCAN or might become so, with any other spin that lay lowest in PBEsol but that neither of the two could hold, and the hybrid hasn't tested any other charge. The valence-band top is the perfect cell's highest level, moved by r²SCAN's step from its k-point to the true top, and the gap of 1.5 eV is HSE06's by our DFT code. These values leave out spin–orbit coupling, which narrows the ground state's gap by 0.58 eV.", "As the Fermi level rises through the gap, the defect's charge goes from +2 to +1, then 0. (+2/+1) lies 0.36 eV above the valence-band top and 1.14 eV below the conduction-band bottom. (+1/0) isn't settled: at a charge of 0, a further electron may well be held like the one before it, but this method can't show by how much. It isn't known whether the defect can turn negative.", "Counting from the valence-band top, the study from r²SCAN's energies, in the same gap, has (+2/+1) at 0.87 eV; (+1/0) at 1.47 eV.", "At a charge of +1, with four unpaired electrons and 94% of the atoms' spin on one Fe, it has 4 S at 2.31 to 2.40 Å, where Cu had 4 S at 2.30 to 2.64 Å. At a charge of +2, with five unpaired electrons and 84% of the atoms' spin on one Fe, it has 4 S at 2.29 Å, where Cu had 4 S at 2.30 to 2.64 Å, and lies 0.3 Å off the site.", "Where Fe has a partly filled d or f shell, its levels are less sure, since its structures and spins come from semilocal functionals, and a hybrid too can misplace such a shell. At a charge of +3 a state with four unpaired electrons lay lowest in PBEsol, but had some of its charge in a band. So the one that was kept, with no unpaired electrons, may be an excited state, and that charge more stable than it seems.", "These further numbers aren't settled. A state at a charge of +3 isn't counted, since a carrier is held only weakly or loosely, and a distortion that wasn't calculated might trap it. If it is counted, then by HSE06's own states, at +3, +2, +1, 0, −1 and −2, (+3/+2) lies 0.15 eV above the valence-band top, and (+1/0) lies 0.25 eV inside the conduction band. The energy of so spread a hole depends on the cell. At its one k-point, the perfect crystal's highest filled level lies 0.16 eV below the valence-band top, and the hole gains up to 0.07 eV by exchange with itself."]}, "run_times": {"this_property": ["Our DFT code, r²SCAN single point (16 atoms, 24 k-points): 19 s on 4 vCPUs (AMD EPYC).", "Our DFT code, HSE06 single point (16 atoms, 40 k-points): 87 s on 32 vCPUs (AMD EPYC).", "Our DFT code, r²SCAN single point with band energies (16 atoms, 54 k-points, bands at 4 k-points): 24 s on 4 vCPUs (AMD EPYC).", "Our DFT code, r²SCAN DFPT Γ-point phonons, permittivity and Born charges with their ground state (16 atoms, 80 k-points, 363-point k-mesh for the density and further k-points of its own for the field's response): 12 s on one H100 GPU.", "Our DFT code, r²SCAN DFPT Γ-point phonons with their ground state (16 atoms, 240 k-points): 2.5 min on 16 vCPUs (AMD EPYC).", "pydefect, finite-size charge corrections, 50 runs: 2 to 5 s each on 4 vCPUs, summing to 2.1 min.", "Its runs, timed or not, include those on the perfect crystal, and the semilocal search for the defect's structures."]}}